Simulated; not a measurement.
{"formula": "Sr3CaN2I2", "space_group": "Cm", "property": "relaxed structure and formation energy", "method": {"name": "r²SCAN+rVV10", "program": "dft"}, "notes": ["A learned potential took the relaxation's first steps, and DFT finished it. No distortion of lower symmetry was looked for, except any that an order of spins or orbitals brings, so the crystal may be unstable against one.", "The values with spin–orbit coupling rest on a further run, with no atom moved. All the others leave it out.", "The hull is built from a list of measured and predicted phases of these elements, in the same method. Most of those were relaxed by a learned potential and then loosely by DFT, which in a few left the potential's cell as it was.", "A label such as Sr1 counts that element's sites, in the structure's order.", "Our list of phases has no other structure of this formula, so none was compared.", "The gap in r²SCAN+rVV10 is typically 20 to 30% too narrow, by our tests."], "structure": {"cell": {"a": 15.356, "b": 3.943, "c": 6.832, "beta": 98.36}, "sites": [["Sr", "2a", 0, 0, 0], ["Sr", "2a", 0.1747, 0, 0.7257], ["Sr", "2a", 0.503, 0, 0.499], ["Ca", "2a", 0.6655, 0, 0.216], ["N", "2a", 0.0894, 0, 0.3551], ["N", "2a", 0.5883, 0, 0.8691], ["I", "2a", 0.3312, 0, 0.1166], ["I", "2a", 0.8361, 0, 0.6065]], "relaxed_in": "r²SCAN+rVV10", "before_relaxation": {"source": "a calculated one, made by putting other elements into a structure from the Materials Project or the Crystallography Open Database and relaxing it with the learned potential PET-OMat", "space_group": "Cm", "cell": {"a": 15.612, "b": 3.976, "c": 6.89, "beta": 98.31}, "sites": [["Sr", "2a", 0, 0, 0], ["Sr", "2a", 0.1741, 0, 0.7256], ["Sr", "2a", 0.5027, 0, 0.4991], ["Ca", "2a", 0.664, 0, 0.216], ["N", "2a", 0.0884, 0, 0.3552], ["N", "2a", 0.5878, 0, 0.8688], ["I", "2a", 0.3306, 0, 0.1157], ["I", "2a", 0.8357, 0, 0.6061]]}}, "values": {"formation_energy_eV_per_atom": -1.359, "energy_above_hull_meV_per_atom": 10, "cohesive_energy_eV_per_atom": 3.93, "band_gap_eV": 2.31, "gap_is_direct": true, "least_direct_gap_eV": 2.31, "density_g_per_cm3": 4.75, "volume_Å3_per_atom": 25.57, "magnetic_order": "none", "formation_energy_with_spin_orbit_eV_per_atom": -1.351, "band_gap_with_spin_orbit_eV": 2.29, "least_direct_gap_with_spin_orbit_eV": 2.29, "dimensions_of_bonding": 3, "is_polar": true, "nearest_neighbours_Å": {"Ca–N": 2.49, "Sr–N": 2.61, "Sr–I": 3.32}, "neighbours": {"Sr1": "3 N (1 at 2.61 and 2 at 2.62 Å), 2 Ca at 3.38 Å and 3 I (1 at 3.40 and 2 at 3.44 Å) [SrN₃I₃ octahedron, angles 70 to 97°]", "Sr2": "3 N (2 at 2.64 and 1 at 2.68 Å) and 3 I (1 at 3.32 and 2 at 3.36 Å) [SrN₃I₃ octahedron, angles 72 to 98°]", "Sr3": "3 N (2 at 2.64 and 1 at 2.67 Å), 1 Ca at 3.37 Å and 3 I (2 at 3.40 and 1 at 3.43 Å) [SrN₃I₃ octahedron, angles 69 to 99°]", "Ca": "3 N (1 at 2.49 and 2 at 2.54 Å), 3 I (2 at 3.37 and 1 at 3.46 Å) and 3 Sr (1 at 3.37 and 2 at 3.38 Å) [CaN₃I₃ octahedron, angles 69 to 102°]", "N1": "2 Ca at 2.54 Å and 4 Sr (1 at 2.61, 2 at 2.64 and 1 at 2.68 Å)", "N2": "1 Ca at 2.49 Å and 5 Sr (2 at 2.62, 2 at 2.64 and 1 at 2.67 Å)", "I1": "4 Sr (1 at 3.32, 1 at 3.43 and 2 at 3.44 Å) and 2 Ca at 3.37 Å", "I2": "5 Sr (2 at 3.36 and 3 at 3.40 Å) and 1 Ca at 3.46 Å"}, "shortest_distances_of_other_pairs_Å": {"Sr–Sr": 3.47, "Ca–Ca": 3.94}, "lowest_mixture_of_other_formulas": [{"formula": "Sr2NI", "space_group": "R-3m", "share_of_atoms": 0.75, "formation_energy_eV_per_atom": -1.35, "structure_is_from": "the Materials Project"}, {"formula": "Ca2NI", "space_group": "P6_3/mmc", "share_of_atoms": 0.25, "formation_energy_eV_per_atom": -1.426, "structure_is_from": "the Materials Project"}], "energy_above_that_mixture_meV_per_atom": 10}, "notes_on_the_results": {"notes": ["Through their 3 N and 3 I, Sr1 and Sr3 each share edges with 9 Sr and 3 Ca, and corners with 3 Sr (Sr–N/I–Sr 176 to 178°) and 3 Ca. Through its 3 N and 3 I, Sr2 shares edges with 8 Sr and 4 Ca, and corners with 6 Sr (Sr–N/I–Sr 176 to 178°). Through its 3 N and 3 I, Ca shares edges with 10 Sr and 2 Ca, and corners with 6 Sr.", "The formation energy is relative to fcc Sr (ferromagnetic in r²SCAN+rVV10, unlike the real metal; the moments lower that metal by about 8 meV per Sr atom), fcc Ca, N₂ molecules and solid I₂.", "No moments survive from a start with parallel spins.", "The band gap is direct, at the zone-boundary point k = (0.5, 0.5, −0.5). The conduction bands are as low at the zone-boundary point k = (1, 0, 0), to within 0.01 eV. Here k is in the reciprocal axes of the conventional cell."], "on_the_method": {"known_error": "On compounds with a large volume per atom in our tests, it missed measured formation enthalpies by 0.06 eV per atom and volumes by 1.7% on average. Its competing phases and elements may have used any of our builds. Put on one zero, their energies agreed within 0.13 meV per atom in nine of ten, but about one magnetic run in fifty ended in another state."}}, "run_times": {"relaxation_and_ground_state": ["r²SCAN+rVV10 single point, 3 runs (8 atoms): from 9 s (30 k-points) to 33 s (200 k-points) on 4 vCPUs (Intel Xeon), summing to 62 s.", "r²SCAN+rVV10 relaxation (8 atoms, 48 k-points, 5 steps): 25 s on 4 vCPUs (Intel Xeon).", "r²SCAN+rVV10 single point with band energies (8 atoms, 48 k-points, bands at 109 k-points): 5 s on 16 vCPUs (AMD EPYC).", "r²SCAN+rVV10 single point with band energies (8 atoms, 48 k-points, bands at 40 k-points): 23 s on 4 vCPUs (Intel Xeon).", "r²SCAN+rVV10+SOC single point with band energies (8 atoms, 30 k-points, bands at 10 k-points): 6 s on 16 vCPUs (Intel Xeon).", "Together these used 10 vCPU-minutes."]}}